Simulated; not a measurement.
{"formula": "Ba2GaTaO6", "space_group": "R-3m", "property": "relaxed structure and formation energy", "method": {"name": "r²SCAN", "program": "dft", "known_error": "On oxides and halides in our tests, it missed measured formation enthalpies by 0.07 eV per atom and volumes by 1% on average. Its competing phases and elements may have used any of our builds. Put on one zero, their energies agreed within 0.13 meV per atom in nine of ten, but about one magnetic run in fifty ended in another state."}, "notes": ["A learned potential took the relaxation's first steps, and DFT finished it. No distortion of lower symmetry was looked for, except any that an order of spins or orbitals brings, so the crystal may be unstable against one.", "The values with spin–orbit coupling rest on a further run, with no atom moved. All the others leave it out.", "The hull is built from a list of measured and predicted phases of these elements, in the same method. Most of those were relaxed by a learned potential and then loosely by DFT, which in a few left the potential's cell as it was.", "In our tests the cohesive energies of 22 transition metals missed by 0.4 eV per atom on average, and a compound carries its elements' errors in proportion.", "A label such as Ba1 counts that element's sites, in the structure's order.", "The formation energy is relative to bcc Ba, α-Ga, bcc Ta and O₂ molecules.", "In a wide-gap oxide of Ti, V, Nb, Ta, Mo or W, the gap in r²SCAN is typically 0 to 15% below the measured edge of absorption, by our tests."], "values": {"formation_energy_eV_per_atom": -2.971, "energy_above_hull_meV_per_atom": 42, "cohesive_energy_eV_per_atom": 6.16, "band_gap_eV": 4.26, "gap_is_direct": true, "least_direct_gap_eV": 4.26, "density_g_per_cm3": 7.47, "volume_Å3_per_atom": 13.82, "magnetic_order": "none", "formation_energy_with_spin_orbit_eV_per_atom": -2.97, "band_gap_with_spin_orbit_eV": 4.21, "least_direct_gap_with_spin_orbit_eV": 4.21, "dimensions_of_bonding": 3, "is_polar": false, "nearest_neighbours_Å": {"Ga–O": 1.93, "Ta–O": 1.98, "Ba–O": 2.73}, "neighbours": {"Ba1 and Ba2": "12 O at 2.73 to 3.10 Å", "Ga": "6 O (3 at 1.93 and 3 at 2.13 Å)", "Ta1 and Ta2": "6 O at 1.98 to 2.00 Å [TaO₆ octahedron, angles 85 to 95°]", "O1 and O2": "1 Ta at 1.98 to 2.00 Å, 1 Ga at 1.93 to 2.13 Å (Ta–O–Ga 82 to 173°) and 4 Ba at 2.73 to 3.10 Å"}, "shortest_distances_of_other_pairs_Å": {"Ga–Ta": 2.7, "Ba–Ga": 3.4, "Ba–Ta": 3.52, "Ba–Ba": 3.99}, "lowest_mixture_of_other_formulas": [{"formula": "Ba5Ta4O15", "space_group": "P-3m1", "share_of_atoms": 0.6, "formation_energy_eV_per_atom": -3.315, "structure_is_from": "the Materials Project"}, {"formula": "Ba3Ga4O9", "space_group": "P-1", "share_of_atoms": 0.4, "formation_energy_eV_per_atom": -2.528, "structure_is_from": "the Materials Project"}], "energy_above_that_mixture_meV_per_atom": 29}, "structure": {"cell": {"a": 5.798, "c": 28.479}, "sites": [["Ba", "6c", 0, 0, 0.1285], ["Ba", "6c", 0, 0, 0.2822], ["Ga", "6c", 0, 0, 0.4051], ["Ta", "3a", 0, 0, 0], ["Ta", "3b", 0, 0, 0.5], ["O", "18h", 0.1543, 0.8457, 0.4566], ["O", "18h", 0.1636, 0.8364, 0.0398]], "relaxed_in": "r²SCAN", "before_relaxation": {"source": "a calculated one from the Alexandria database", "space_group": "R-3m", "cell": {"a": 5.868, "c": 28.804}, "sites": [["Ba", "6c", 0, 0, 0.1285], ["Ba", "6c", 0, 0, 0.282], ["Ga", "6c", 0, 0, 0.4049], ["Ta", "3a", 0, 0, 0], ["Ta", "3b", 0, 0, 0.5], ["O", "18h", 0.1544, 0.8456, 0.4568], ["O", "18h", 0.1631, 0.8369, 0.0398]]}}, "notes_on_the_results": {"notes": ["Through its 12 O, Ba1 shares faces with 7 Ba, 3 Ga and 4 Ta, and corners with 9 Ba and 3 Ga. Through its 12 O, Ba2 shares faces with 7 Ba, 4 Ga and 3 Ta, and corners with 9 Ba and 3 Ta. Through its 6 O, Ga shares faces with 7 Ba and 1 Ta, and corners with 3 Ba and 3 Ta. Through its 6 O, Ta1 shares faces with 8 Ba, and corners with 6 Ga. Through its 6 O, Ta2 shares faces with 6 Ba and 2 Ga, and corners with 6 Ba.", "The crystal lies 42 meV per atom above another structure of this formula, one from Alexandria in space group Fm-3m. That structure has a formation energy of −3.014 eV per atom and 13.1 Å³ per atom, and is listed with 10 atoms in its primitive cell. On its own mesh of k-points, that structure's gap is 4.5 eV in r²SCAN.", "No moments survive from a start with parallel spins.", "The band gap is direct, at Γ."]}, "run_times": {"relaxation_and_ground_state": ["The learned potential PET-MAD, first guess at the structure, which DFT may not use (20 atoms): 14 s on 4 vCPUs (AMD EPYC).", "r²SCAN single point, 3 runs (20 atoms): from 7 s (25 k-points) to 16 s (196 k-points) on 4 vCPUs (AMD EPYC), summing to 38 s.", "r²SCAN relaxation (20 atoms, 32 k-points, 6 steps): 20 s on 4 vCPUs (AMD EPYC).", "r²SCAN single point with band energies (20 atoms, 32 k-points, bands at 39 k-points): 8 s on 16 vCPUs (AMD EPYC).", "r²SCAN single point with band energies (20 atoms, 32 k-points, bands at 3 k-points): 11 s on 4 vCPUs (AMD EPYC).", "r²SCAN+SOC single point with band energies (20 atoms, 25 k-points, bands at 6 k-points): 11 s on 16 vCPUs (AMD EPYC).", "Together these used 11 vCPU-minutes."]}}